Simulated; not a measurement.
{"formula": "HfZrRh6", "space_group": "P4/mmm", "property": "electric field gradients and quadrupole couplings", "method": {"name": "r²SCAN", "program": "dft", "known_error": "In our tests on 74 crystals, 83 quadrupole couplings of various elements lay typically 10% from the measured ones, and within 25% four times in five, though small ones can be far off."}, "notes": ["The gradients are for atoms at rest. Vzz is the tensor's principal value of largest size. A coupling is the size of eQVzz/h, for the isotope's tabulated quadrupole moment Q (Stone, IAEA, INDC(NDS)-0833, 2021). A site's number counts its element's sites in the structure's order.", "Spin–orbit coupling is left out, which can move the gradients at and beside Hf. In our tests it moved some heavy elements' by next to nothing, and Bi's in Bi₂Se₃ by over half."], "caution": "Some of these results are doubtful; see the notes after them.", "structure": {"cell": {"a": 5.549, "c": 3.921}, "sites": [["Hf", "1a", 0, 0, 0], ["Zr", "1c", 0.5, 0.5, 0], ["Rh", "2f", 0, 0.5, 0], ["Rh", "4k", 0.2485, 0.2485, 0.5]], "relaxed_in": "r²SCAN", "starting_structure": "a guess, made by putting other elements into another crystal's structure, and relaxing or resizing it with learned potentials"}, "values": {"sites": {"Hf": {"Vzz_1e21_V_per_m2": 0.84, "asymmetry": 0.0, "Vzz_axis": "along c", "isotope": "177Hf", "quadrupole_coupling_size_MHz": 68.8, "highest_NQR_line_MHz": 14.7}, "Zr": {"Vzz_1e21_V_per_m2": -0.56, "asymmetry": 0.0, "isotope": "91Zr", "quadrupole_coupling_size_MHz": 2.38, "highest_NQR_line_MHz": 0.713}, "Rh1": {"Vzz_1e21_V_per_m2": 4.52, "asymmetry": 0.9}, "Rh2": {"Vzz_1e21_V_per_m2": -4.22, "asymmetry": 0.04}}}, "ground_state": {"method": "r²SCAN", "program": "dft", "energy_above_hull_meV_per_atom": 0, "magnetic_order": "none"}, "notes_on_the_results": {"notes": ["At Zr, Rh1 and Rh2, a coarser mesh of k-points may change the gradient by up to a quarter, or by 0.04 × 10²¹ V/m² where it is small.", "Where the asymmetry is near 1, Vzz's sign and axis say little."]}, "run_times": {"this_property": ["r²SCAN single point with electric field gradients (8 atoms, 3,328 k-points): 19 s on 16 vCPUs (AMD EPYC).", "r²SCAN single point with electric field gradients (8 atoms, 1,568 k-points): 30 s on 4 vCPUs (AMD EPYC).", "Together these used 7.1 vCPU-minutes."]}}